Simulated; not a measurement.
{"formula": "V", "space_group": "Im-3m", "property": "relaxed structure and ground state", "method": {"name": "r²SCAN0", "program": "dft", "in_general": "The crystal is relaxed with density functional theory in a plane-wave PAW code, using r²SCAN0, a hybrid of r²SCAN with a quarter of exact exchange, with spin. DFT starts from a learned potential's guess (PET-MAD or PET-OMat) where that lies near the starting structure, and from the starting structure too where the guess goes far. A few collinear magnetic orders are tried wherever a moment survives, and the relaxation keeps the starting symmetry unless such an order lowers it. All this is at 0 K, for perfectly ordered crystals, without zero-point energy, spin–orbit coupling, a Hubbard U or long-range dispersion forces. Here r²SCAN relaxes each crystal first and searches its magnetic orders. r²SCAN0 then relaxes it again on a coarser k-mesh, and its energy is corrected to the usual mesh by the change that r²SCAN shows between the two. In HSE06, where we tested it, that leaves an error of about 2 meV per atom in an insulator, and up to 20 in a metal. Where both functionals give a crystal no moments and a gap of over 0.15 eV, and r²SCAN shows that the coarser mesh displaces its structure, that is corrected in the same way."}, "notes": ["r²SCAN0 began from r²SCAN's result, and ran on a coarser k-mesh. Its energy is corrected to the usual mesh by the change that r²SCAN shows between the two, which in a metal leaves it uncertain by 5 to 20 meV per atom."], "caution": "Some of these results are doubtful; see the notes after them.", "values": {"volume_Å3_per_atom": 13.74, "density_g_per_cm3": 6.16, "formation_energy_eV_per_atom": 0.0, "band_gap_eV": 0.0, "magnetic_order": "ferromagnetic", "net_spin_moment_μB_per_formula_unit": 1.03, "largest_atomic_spin_moment_μB": 0.89}, "structure": {"cell": {"a": 3.018}, "sites": [["V", "2a", 0, 0, 0]], "relaxed_in": "r²SCAN0", "starting_structure": "a measured one from the Crystallography Open Database", "before_relaxation": {"space_group": "Im-3m", "cell": {"a": 3.026}, "sites": [["V", "2a", 0, 0, 0]]}}, "measured": ["Measured at 300 K: a = 3.026 Å (Evans et al., Inorganic Chemistry, 2009; COD 4302557). The relaxed volume is 0.8% smaller."], "notes_on_the_results": {"notes": ["Relaxed V: space group Im-3m, 1 atom in the primitive cell, 13.74 Å³ per atom, 6.16 g/cm³", "Neighbours: V has 14 V (8 at 2.61 and 6 at 3.02 Å).", "Formation energy: 0.000 eV per atom, from bcc V (space group Im-3m, ferromagnetic in the lowest state that our search found in r²SCAN0, unlike the real metal).", "Magnetism: ferromagnetic, with a net moment of 1.03 μB per formula unit (μ₀M = 0.876 T). The moments within atomic spheres, whose radii are about 0.4 of each atom's shortest bond and so grow with it, are V 0.89 μB. r²SCAN gives smaller moments or none. These came from a start with parallel high spins in r²SCAN0, which ended 99 meV per atom below its run from r²SCAN's state, before any atom moved. Opposed spins of that size weren't tried, so they may lie lower.", "The d or f electrons can settle in several states. Started with a U on them, they end 99 meV per atom lower than from the usual start, before r²SCAN0 moves any atom, and that state is given. The U itself isn't in the result. In a magnetic alloy or element, r²SCAN0 has several states of the d orbitals, and one of lower symmetry may lie below this one. In our tests in HSE06 one did in four of eight such metals, by 0.04 to 0.21 eV per atom.", "r²SCAN had relaxed the crystal to 13.26 Å³ per atom.", "Band gap (r²SCAN0): none, so it is a metal."], "on_the_method": {"caveats": ["The U itself isn't in the result. In a magnetic alloy or element, r²SCAN0 has several states of the d orbitals, and one of lower symmetry may lie below this one. In our tests in HSE06 one did in four of eight such metals, by 0.04 to 0.21 eV per atom."]}}, "run_times": {"this_calculation": ["r²SCAN single point, 9 runs: from 1 s (1 atom, 9×9×9 k-mesh, spin-polarised) to 16 s (1 atom, 15×15×15 k-mesh, spin-polarised) on 4 vCPUs (AMD EPYC), summing to 74 s.", "r²SCAN relaxation, 5 runs (1 atom): from 7 s (19×19×19 k-mesh, spin-polarised, 3 steps) to 57 s (26×26×26 k-mesh, spin-polarised, 4 steps) on 4 vCPUs, summing to 98 s.", "r²SCAN0 single point, 3 runs (1 atom, 15×15×15 k-mesh): from 25 s to 94 s (spin-polarised) on 16 vCPUs, summing to 3.0 min.", "r²SCAN0 relaxation (1 atom, 15×15×15 k-mesh, spin-polarised, 4 steps): 6.1 min on 16 vCPUs (Intel Xeon).", "Together these used 2.6 vCPU-hours."]}}